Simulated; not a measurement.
{"formula": "InAlAs2", "space_group": "I-42d", "property": "point defect", "of": {"defect": "interstitial Al"}, "method": {"name": "HSE06 supercell at one k-point, with the atoms held where r²SCAN+rVV10 left them after a search in PBEsol, and corrected for its size", "program": "VASP 6.6.1, with our DFT code for the band gap and the permittivities, and pydefect 0.10.1 for the correction", "known_error": "This sort of defect wasn't checked systematically, but donors' levels deeper than 0.1 eV were 0.3 eV from measured ones on average, and anion vacancies' 0.5 eV."}, "notes": ["Charges from +3 to −3 were calculated, in a supercell of 48 atoms whose images lie 11.0 Å apart. There, at one mean-value k-point, away from Γ, VASP relaxed 47 defect structures with PBEsol, and then, with r²SCAN+rVV10, the best at each charge that the defect held. A relaxation stops, often at its first step in the second functional, once it is predicted to gain under 4 meV more in the first or 8 meV in the second, and that gain is counted. One that runs out of steps may have up to 50 meV left. The size correction (after Kumagai and Oba) uses a static permittivity of 12.2 to 12.3 by axis.", "Each charge's spin was chosen in PBEsol, at a k-point that splits degenerate levels, so a higher one may be the true one. Only its likeliest places were calculated, so a lower one may have been missed. Only the nearest neighbours are listed, so longer bonds may be left out.", "The remaining notes are on the crystal's structure and ground state.", "The gap in r²SCAN+rVV10 is typically 20 to 30% too narrow, by our tests."], "structure": {"cell": {"a": 5.871, "c": 11.689}, "sites": [["In", "4a", 0, 0, 0], ["Al", "4b", 0, 0, 0.5], ["As", "8d", 0.2761, 0.25, 0.125]], "relaxed_in": "r²SCAN+rVV10", "starting_structure": "a calculated one from the Alexandria database"}, "values": {"host_band_gap_eV": 1.64, "stable_charges": [3, 2, 1, 0, -1], "transition_levels": [{"charges": "+3/+2", "above_valence_band_eV": 0.73, "below_conduction_band_eV": 0.91}, {"charges": "+2/+1", "above_valence_band_eV": 0.93, "below_conduction_band_eV": 0.71}, {"charges": "+1/0", "above_valence_band_eV": 1.54, "below_conduction_band_eV": 0.1}, {"charges": "0/-1", "above_valence_band_eV": 1.56, "below_conduction_band_eV": 0.08}]}, "ground_state": {"method": "r²SCAN+rVV10", "program": "our DFT code", "energy_above_hull_meV_per_atom": 0, "magnetic_order": "none"}, "notes_on_the_results": {"notes": ["VASP then ran HSE06 on seven of the defect's structures and on the perfect cell, with the atoms held. Those are the states that were stable in r²SCAN or might become so, and the hybrid hasn't tested any other charge. The valence-band top is the perfect cell's highest level, moved by r²SCAN's step from its k-point to the true top, and the gap of 1.6 eV is HSE06's by our DFT code.", "As the Fermi level rises through the gap, the defect's charge goes from +3 to +2, then +1, then 0, then −1. (+3/+2) lies 0.73 eV above the valence-band top and 0.91 eV below the conduction-band bottom. (+2/+1) lies 0.93 eV above the valence-band top and 0.71 eV below the conduction-band bottom. (+1/0) lies 1.54 eV above the valence-band top and 0.10 eV below the conduction-band bottom. (0/−1) lies 1.56 eV above the valence-band top and 0.08 eV below the conduction-band bottom.", "At a charge of +3, it has 4 As at 2.50 Å and 1 Al at 3.03 Å. At a charge of +2, with one unpaired electron and 32% of the atoms' spin on one Al, it has 4 As at 2.54 Å, 3 Al at 3.01 to 3.07 Å and 1 In at 3.06 Å. At a charge of +1, it has 4 As at 2.43 to 2.59 Å and 1 In at 2.73 Å, and one In atom has moved 2.5 Å away from it. At a charge of 0, with one unpaired electron and 62% of the atoms' spin on two In and two As, it has 4 As at 2.47 Å, and one In atom has moved 4.4 Å away from it. At a charge of −1, it has 4 As at 2.43 to 2.48 Å, and one In atom has moved 4.4 Å away from it.", "At a charge of −2 at least one starting structure didn't settle, or rearranged the whole cell, and is left out. At charges of +3, +1, −1 and −3, 14 of the structures began with this Al exchanged with a nearby In. Low-lying results were relaxed at neighbouring charges too. The promising ones were relaxed with r²SCAN+rVV10 too, and were to count only where they lay over 0.05 eV below the best other structure. In VASP's runs with r²SCAN+rVV10, those led to a lower structure than the rest of the search did, by 0.17 eV at +1, 0.28 eV at 0 and 1.47 eV at −1. At +1 and 0 the hybrid was run both on the best of those structures and on the best other one, and took the lower by its own energies. At +1, 0 and −1 this Al has taken the place of one In, and lies 0.06 to 0.21 Å from that site. So the defect is there really Al on In's site, with an interstitial In 2.73 to 4.46 Å away. At +1 that In has 3 Al at 2.74 Å, 1 In at 2.81 Å and 6 As at 2.91 to 3.00 Å. No barrier between the forms was calculated, so a higher one may persist, with other levels. Not every stable charge has that form, and a level between two forms holds only in equilibrium, since the atoms have to change places. At +1 a structure with this Al on In's site and one with it as an ordinary interstitial are about equally low, so which of them the defect takes is uncertain. Once this Al has the site of one In, and that atom lies about 4.6 Å away or more, the two are taken as separate defects, and aren't counted here. In PBEsol such a pair lies below the structure that is counted, by about 0.1 eV at +1, with the In 4.8 Å away. So there, and perhaps at other charges, the defect is only metastable. Once it has parted, its energies, levels and stable charges would be those two defects', and not these.", "The charges +2 and 0 are stable by 0.10 eV at most, which is within this method's error, so they may not all be stable. The level (0/−1) lies so near the conduction-band bottom that the charge −1 may not be stable.", "The remaining notes are on the crystal's structure and ground state.", "An estimate puts this formula's other structure higher. It rests on a stored DFT result in our DFT code's r²SCAN, shifted by a fit to the scale of our DFT code's r²SCAN+rVV10. Only the shift depends on a structure that a learned potential relaxed."]}, "run_times": {"this_property": ["Our DFT code, r²SCAN single point, 2 runs (8 atoms): 7 s (75 k-points) and 9 s (200 k-points) on 4 vCPUs (AMD EPYC).", "Our DFT code, r²SCAN single point with band energies, 3 runs (8 atoms): from 5 s (5×5×5 k-mesh, bands at 4 k-points) to 12 s (75 k-points, bands at 49 k-points) on 4 vCPUs (AMD EPYC), summing to 26 s.", "Our DFT code, HSE06 single point with band energies (8 atoms, 75 k-points, bands at 3 k-points): 39 s on 16 vCPUs (AMD EPYC).", "Our DFT code, r²SCAN DFPT Γ-point phonons, permittivity and Born charges with their ground state (8 atoms, 147 k-points, 8×8×8 k-mesh for the density and further k-points of its own for the field's response): 49 s on 16 vCPUs (AMD EPYC).", "pydefect, finite-size charge corrections, 58 runs: 2 to 5 s each on 4 vCPUs, summing to 2.7 min.", "Its runs, timed or not, include those on the perfect crystal, and the semilocal search for the defect's structures."]}}